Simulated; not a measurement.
{"formula": "Cd4BeSe5", "space_group": "I-4", "property": "band gap under pressure", "method": {"name": "r²SCAN+rVV10, from cells of slightly less and more volume with the shape and atoms relaxed, at 0 K", "program": "dft", "known_error": "In our tests of r²SCAN on nine mostly stiff crystals without moments, the gap's dE/d ln V was on average 1.0 eV from the measured one and its dE/dP 7 meV per GPa, though a soft crystal's error per GPa can be many times that."}, "notes": ["The remaining notes are on the crystal's structure and ground state.", "The gap in r²SCAN+rVV10 is typically 20 to 30% too narrow, by our tests."], "structure": {"cell": {"a": 9.291, "c": 5.929}, "sites": [["Cd", "8g", 0.1036, 0.2903, 0.4995], ["Be", "2a", 0, 0, 0], ["Se", "2c", 0, 0.5, 0.25], ["Se", "8g", 0.085, 0.8198, 0.7844]], "relaxed_in": "r²SCAN+rVV10", "starting_structure": "a calculated one, made by putting other elements into a structure from the Materials Project or the Crystallography Open Database and relaxing it with the learned potential PET-OMat"}, "values": {"gap_slope_with_pressure_meV_per_GPa": 47.2, "gap_slope_with_log_volume_eV": -2.76, "least_direct_gap_slope_with_log_volume_eV": -2.76, "hydrostatic_bulk_modulus_GPa": 58.5}, "ground_state": {"method": "r²SCAN+rVV10", "program": "dft", "energy_above_hull_meV_per_atom": 15, "band_gap_eV": 1.48, "magnetic_order": "none"}, "notes_on_the_results": {"notes": ["With 2% less and more volume (steps of 0.02 in ln V), and the shape and atoms relaxed, the pressure changes by +1.22 and −1.12 GPa, which is a bulk modulus of 58.5 GPa. Each 1% of volume changes a by 0.35% and c by 0.29%.", "The r²SCAN+rVV10 gap changes by +55 meV when squeezed and by −55 meV when stretched, so dE/d ln V is −2.76 eV and dE/dP is 47.2 meV per GPa.", "The gap stays direct, so the least direct gap has nearly the same slope."]}, "run_times": {"this_property": ["r²SCAN+rVV10 relaxation in a fixed cell, 5 runs (10 atoms, 160 k-points): from 10 s (1 step) to 16 s (3 steps) on 16 vCPUs (AMD EPYC), summing to 67 s.", "r²SCAN+rVV10 single point with band energies, 3 runs (10 atoms): from 13 s (32 k-points, bands at 26 k-points) to 16 s (32 k-points, bands at 38 k-points) on 4 vCPUs (AMD EPYC), summing to 45 s.", "Together these used 21 vCPU-minutes."]}}